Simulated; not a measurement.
{"formula": "Sr2MgAu", "space_group": "R3m", "property": "electric field gradients and quadrupole couplings", "method": {"name": "r²SCAN", "program": "dft", "known_error": "In our tests on 74 crystals, 83 quadrupole couplings of various elements lay typically 10% from the measured ones, and within 25% four times in five, though small ones can be far off."}, "notes": ["The gradients are for atoms at rest. Vzz is the tensor's principal value of largest size. A coupling is the size of eQVzz/h, for the isotope's tabulated quadrupole moment Q (Stone, IAEA, INDC(NDS)-0833, 2021). A site's number counts its element's sites in the structure's order. The gradients are calculated with harder PAW data than usual, which can change the gradients at elements other than Au by about a tenth.", "Spin–orbit coupling is left out, which can move the gradients at and beside Au. In our tests it moved some heavy elements' by next to nothing, and Bi's in Bi₂Se₃ by over half."], "caution": "Some of these results are doubtful; see the notes after them.", "values": {"sites": {"Sr1": {"Vzz_1e21_V_per_m2": 0.41, "asymmetry": 0.0, "isotope": "87Sr", "quadrupole_coupling_size_MHz": 3.02, "highest_NQR_line_MHz": 0.503}, "Sr2": {"Vzz_1e21_V_per_m2": -0.06, "asymmetry": 0.0, "isotope": "87Sr", "quadrupole_coupling_size_MHz": 0.468, "highest_NQR_line_MHz": 0.078}, "Mg": {"Vzz_1e21_V_per_m2": 2.07, "asymmetry": 0.0, "isotope": "25Mg", "quadrupole_coupling_size_MHz": 9.97, "highest_NQR_line_MHz": 2.99}}}, "structure": {"cell": {"a": 4.647, "c": 24.054}, "sites": [["Sr", "3a", 0, 0, 0], ["Sr", "3a", 0, 0, 0.1804], ["Mg", "3a", 0, 0, 0.4233], ["Au", "3a", 0, 0, 0.7565]], "relaxed_in": "r²SCAN", "starting_structure": "a calculated one from the Alexandria database"}, "ground_state": {"method": "r²SCAN", "program": "dft", "energy_above_hull_meV_per_atom": 63, "magnetic_order": "none"}, "notes_on_the_results": {"notes": ["By Löwdin's projections, Au's d orbitals hold 9.76 electrons, and dxy + dx²−y² − (dxz + dyz)/2 − dz² is 0.00, with z along the axis of Vzz. These counts move charge from anions to cations, so they compare only between sites with like neighbours, and to about 0.03 electron. A positive imbalance makes Vzz more positive, but uneven p orbitals, which aren't counted, often outweigh it.", "At Sr1, Sr2 and Mg, a coarser mesh of k-points may change the gradient by up to a quarter, or by 0.04 × 10²¹ V/m² where it is small.", "The remaining notes are on the crystal's structure and ground state.", "No moments are counted, by the atomic spheres and the net moment, but the run that gives the ground state's energy is spin-polarised, which the real crystal may not be. Its spin density's absolute value adds up to 0.19 μB per atom. Other results here may be for a state without spin."]}, "run_times": {"this_property": ["r²SCAN single point with electric field gradients, 2 runs (4 atoms, 800 eV cutoff): 35 s (2,916 k-points) and 59 s (6,912 k-points) on 16 vCPUs (Intel Xeon).", "r²SCAN single point (4 atoms, 1,372 k-points, spin-polarised): 48 s on 16 vCPUs (Intel Xeon).", "Together these used 38 vCPU-minutes."]}}